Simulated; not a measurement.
{"formula": "Ba2Hf7O16", "space_group": "R-3", "property": "quasiparticle band gap", "method": {"name": "G₀W₀ from r²SCAN, without phonons or spin–orbit coupling, but for the values that name the coupling", "program": "dft", "known_error": "In our tests on 47 oxides of early transition metals, G₀W₀ from r²SCAN was nearly always too wide: by 0.3 eV on average against ten band gaps, and by 1.2 against 37 edges of absorption. With Ti, V or Cr that is probably partly because our basis is incomplete."}, "notes": ["For the gap with spin–orbit coupling, each band edge is moved as the coupling moves it in r²SCAN.", "Excitons absorb light below this gap: by some tens of meV in a covalent semiconductor, by up to several tenths of an eV in an oxide, and by 1 to 4 eV where molecular ions or separate groups, such as NO₂⁻ or VO₄³⁻, hold them.", "The DFT code gives the quasiparticle levels, and our own scripts extrapolate them in plane waves and k-points and interpolate them onto a denser mesh of k-points.", "Coordinates of k are in the reciprocal axes of the conventional cell."], "values": {"band_gap_eV": 6.11, "gap_type": "indirect", "valence_top_at": "zone-boundary point k = (0, 0, 1.5)", "conduction_bottom_at": "near k = (0.67, −0.34, 0.26)", "least_direct_gap_eV": 6.38, "least_direct_gap_at": "near k = (0.33, 0.24, 1.42)", "numerical_error_eV": 0.1, "quasiparticle_weight_at_valence_top": 0.77, "quasiparticle_weight_at_conduction_bottom": 0.84, "gap_between_the_same_states_in_r²SCAN_eV": 4.62, "gap_between_the_same_states_with_bare_exchange_eV": 14.3, "band_gap_with_spin_orbit_eV": 6.11, "least_direct_gap_with_spin_orbit_eV": 6.37}, "structure": {"cell": {"a": 6.437, "c": 27.028}, "sites": [["Ba", "6c", 0, 0, 0.3339], ["Hf", "3a", 0, 0, 0], ["Hf", "18f", 0.0028, 0.3672, 0.8835], ["O", "6c", 0, 0, 0.2337], ["O", "6c", 0, 0, 0.4328], ["O", "18f", 0.0053, 0.2677, 0.9549], ["O", "18f", 0.0126, 0.285, 0.1373]], "relaxed_in": "r²SCAN", "starting_structure": "a calculated one from the Materials Project"}, "ground_state": {"method": "r²SCAN", "program": "dft", "energy_above_hull_meV_per_atom": 46, "band_gap_eV": 4.62, "band_gap_with_spin_orbit_eV": 4.61, "magnetic_order": "none"}, "notes_on_the_results": {"notes": ["On 25 k-points, with the screening and the empty bands cut off at 100 eV, G₀W₀'s gap is an unconverged 5.67 eV. Extrapolating the mesh, from 8 and 25 points, changes that by 0.00 eV. Extrapolating the basis, by runs with harder PAW files and cutoffs of up to 260 eV on a coarser mesh, and by a remainder that is fitted to higher cutoffs in small cells, changes it by +0.44 eV. An edge lies between the mesh's points, where the correction is interpolated. The numerical error is about ±0.10 eV, mostly from the basis.", "Spin–orbit coupling changes r²SCAN's gap by under 0.02 eV."]}, "run_times": {"this_property": ["G₀W₀@r²SCAN quasiparticle energies with their ground state, 3 runs (25 atoms): from 39 s (4 k-points, 939 bands, 105 eV screening cutoff) to 74 s (4 k-points, 883 bands, 100 eV screening cutoff) on 4 vCPUs, summing to 2.7 min.", "G₀W₀@r²SCAN quasiparticle energies with their ground state, 2 runs (25 atoms): 36 s (4 k-points, 1,705 bands, 165 eV screening cutoff) and 67 s (25 k-points, 883 bands, 100 eV screening cutoff) on 16 vCPUs (AMD EPYC).", "G₀W₀@r²SCAN quasiparticle energies with their ground state (25 atoms, 4 k-points, 3,227 bands, 260 eV screening cutoff): 3.1 min on 60 vCPUs (AMD EPYC).", "r²SCAN single point with band energies, 2 runs (25 atoms, 32 k-points): 7 s (bands at 3 k-points) and 21 s (bands at 4 k-points) on 4 vCPUs.", "r²SCAN+SOC single point with band energies (25 atoms, 32 k-points, with a search for the band edges over many further k-points): 4 s on one H100 GPU.", "Together these used 3.8 vCPU-hours and 4 s of an H100."]}}